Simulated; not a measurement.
{"formula": "Fr2PtP2", "space_group": "Cmcm", "property": "band gap", "method": {"name": "HSE06, without phonons or spin–orbit coupling, but for the values that name the coupling", "program": "dft", "known_error": "In our tests on nine compounds of Pd, Pt or Ir without moments, none an oxide, fluoride or chloride, HSE06 missed the measured gap by 0.3 eV on average, either way."}, "notes": ["HSE06's band edges were sought on its k-mesh, at points where the ground state's bands lie at or near their edges, and where its own levels pointed to a narrower gap. So a place that symmetry doesn't fix is usually taken from those bands, and is only rough.", "The change that spin–orbit coupling makes to the gap is from HSE06 made self-consistent with it.", "Coordinates of k are in the reciprocal axes of the conventional cell.", "The remaining notes are on the crystal's structure and ground state.", "Nearly all the compounds of Fr from which the hull is built are copies of like elements' compounds, so a missing competing phase is likelier than usual."], "structure": {"cell": {"a": 6.906, "b": 14.955, "c": 6.323}, "sites": [["Fr", "4c", 0, 0.2135, 0.25], ["Fr", "4c", 0, 0.5848, 0.25], ["Pt", "4a", 0, 0, 0], ["P", "8g", 0.158, 0.9037, 0.25]], "relaxed_in": "r²SCAN+rVV10", "starting_structure": "a guess, made by putting other elements into another crystal's structure, with its cell estimated from like compounds, by learned potentials and a fit to DFT's volumes"}, "values": {"band_gap_eV": 1.53, "gap_type": "indirect", "valence_top_at": "zone-boundary point k = (0, 0, 0.5)", "conduction_bottom_at": "near k = (0.37, 1, 0.28)", "least_direct_gap_eV": 1.81, "least_direct_gap_at": "near k = (0.6, 0, 0)", "band_gap_with_spin_orbit_eV": 1.52, "least_direct_gap_with_spin_orbit_eV": 1.76}, "ground_state": {"method": "r²SCAN+rVV10", "program": "dft", "energy_above_hull_meV_per_atom": 0, "band_gap_eV": 0.94, "band_gap_with_spin_orbit_eV": 0.91, "magnetic_order": "none"}, "run_times": {"this_property": ["HSE06 single point with band energies (10 atoms, 48 k-points, bands at 6 k-points): 22 s on 32 vCPUs (AMD EPYC).", "HSE06 single point with band energies (10 atoms, 3×3×3 k-mesh, bands at 3 k-points): 12 s on 16 vCPUs (AMD EPYC).", "HSE06+SOC single point with band energies (10 atoms, 3×3×3 k-mesh, bands at 3 k-points): 21 min on 16 vCPUs (AMD EPYC).", "Together these used 5.7 vCPU-hours."]}}